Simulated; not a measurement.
{"formula": "MnS", "space_group": "F-43m", "property": "the optical frequencies, with the atoms that move in each", "method": {"name": "lattice dynamics at Γ, starting from the crystal as relaxed in revTPSS", "program": "VASP 6.6.1", "run_in": "revTPSS", "as_run": ["VASP calculated the vibrations at Γ from displacements in revTPSS, for the relaxed crystal, in its magnetic order and averaged over that order's domains."], "in_general": "The harmonic frequencies at the zone centre of the primitive cell are calculated in the ground state's own method and magnetic order, for a metal or an insulator. They leave out the longitudinal shift, anharmonicity and the rest of the zone, so they can't show that a crystal is stable. Against 15 or more crystals' measurements, r²SCAN's and HSE06's highest frequency was typically 2 or 3% off, more if soft. Our DFT code gives the force constants, or VASP the forces on displaced atoms, from which our own scripts take them. The scripts impose the crystal's symmetry and the acoustic sum rule, and find the modes."}, "structure": {"cell": {"a": 5.486}, "sites": [["Mn", "4a", 0, 0, 0], ["S", "4c", 0.25, 0.25, 0.25]], "relaxed_in": "revTPSS", "starting_structure": "a measured one from the Crystallography Open Database"}, "values": {"lowest_optical_vibration_at_Γ_in_cm⁻¹": 287, "highest_vibration_at_Γ_without_the_longitudinal_shift_in_cm⁻¹": 287}, "notes_on_the_results": {"notes": ["VASP calculated the vibrations at Γ from displacements in revTPSS, for the relaxed crystal, in its magnetic order and averaged over that order's domains.", "Optical vibrations at Γ in cm⁻¹: 287 (×3). Its kinetic energy is 63% S and 37% Mn. In a polar crystal these are the transverse frequencies.", "Each element's frequency in cm⁻¹, if one of its atoms moved in every primitive cell, all in step, with the other atoms held, as a root mean square over sites and directions: Mn 174 and S 228. That leaves out the forces between an atom and its own copies, the nearest 3.9 Å away, so an atom that moved alone could be far faster. The root mean square of all the frequencies at Γ, with the three acoustic ones as zero, is 203 cm⁻¹."]}, "run_times": {"this_calculation": ["VASP, revTPSS forces in one displaced cell for Γ phonons, 4 runs (8 atoms, 5×5×5 k-mesh, spin-polarised): 3.9 to 5.5 min each on 16 vCPUs, summing to 19 min."]}}